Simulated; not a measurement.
{"formula": "YZrIn2", "space_group": "Cmmm", "property": "relaxed structure and formation energy", "method": {"name": "r²SCAN", "program": "dft", "known_error": "On alloys and other crystals with few anions or none in our tests, it missed measured formation enthalpies by 0.05 eV per atom and volumes by 1.5% on average. Its competing phases and elements may have used any of our builds. Put on one zero, their energies agreed within 0.13 meV per atom in nine of ten, but about one magnetic run in fifty ended in another state."}, "notes": ["A learned potential took the relaxation's first steps, and DFT finished it. No distortion of lower symmetry was looked for, except any that an order of spins or orbitals brings, so the crystal may be unstable against one.", "The hull is built from a list of measured and predicted phases of these elements, in the same method. Most of those were relaxed by a learned potential and then loosely by DFT, which in a few left the potential's cell as it was.", "In our tests the cohesive energies of 22 transition metals missed by 0.4 eV per atom on average, and a compound carries its elements' errors in proportion.", "The states at the Fermi level are averaged over about 0.1 eV.", "The formation energy is relative to hcp Y (ferromagnetic in r²SCAN, unlike the real metal; the moments lower that metal by about 40 meV per Y atom), ω-Zr (lower in r²SCAN than its usual form) and tetragonal In.", "Our list of phases has no other structure of this formula, so none was compared.", "r²SCAN can give a metal moments that are too large, or that the real one lacks, and can choose the wrong order."], "caution": "Some of these results are doubtful; see the notes after them.", "structure": {"cell": {"a": 6.574, "b": 8.938, "c": 3.264}, "sites": [["Y", "2a", 0, 0, 0], ["Zr", "2b", 0.5, 0, 0], ["In", "4f", 0.25, 0.25, 0.5]], "relaxed_in": "r²SCAN", "before_relaxation": {"source": "a calculated one from the Alexandria database", "space_group": "Cmmm", "cell": {"a": 6.588, "b": 8.879, "c": 3.294}, "sites": [["Y", "2a", 0, 0, 0], ["Zr", "2b", 0.5, 0, 0], ["In", "4f", 0.25, 0.25, 0.5]]}}, "values": {"formation_energy_eV_per_atom": -0.463, "energy_above_hull_meV_per_atom": 64, "cohesive_energy_eV_per_atom": 4.12, "band_gap_eV": 0.0, "states_at_fermi_level_per_eV_per_atom": 0.58, "unenhanced_sommerfeld_coefficient_mJ_per_K2_per_mol_of_atoms": 1.37, "density_g_per_cm3": 7.1, "volume_Å3_per_atom": 23.97, "magnetic_order": "antiferromagnetic", "kind_of_order_is_decided_in_this_method": false, "net_moment_μB_per_formula_unit": 0.0, "dimensions_of_bonding": 3, "is_polar": false, "nearest_neighbours_Å": {"Y–In": 3.22, "Zr–In": 3.22}, "neighbours": {"Y": "8 In at 3.22 Å, 2 Y at 3.26 Å and 2 Zr at 3.29 Å [cuboctahedron]", "Zr": "8 In at 3.22 Å, 2 Zr at 3.26 Å and 2 Y at 3.29 Å [cuboctahedron]", "In": "4 Y at 3.22 Å, 4 Zr at 3.22 Å and 4 In (2 at 3.26 and 2 at 3.29 Å) [cuboctahedron]"}, "lowest_mixture_of_other_formulas": [{"formula": "YIn", "space_group": "Cmcm", "share_of_atoms": 0.5, "formation_energy_eV_per_atom": -0.621, "structure_is_by_analogy": true}, {"formula": "ZrIn", "space_group": "P4/mmm", "share_of_atoms": 0.5, "formation_energy_eV_per_atom": -0.434, "structure_is_from": "the Materials Project"}], "energy_above_that_mixture_meV_per_atom": 64}, "notes_on_the_results": {"notes": ["The YIn in the mixture lies 17 meV per atom below a measured form, which is in space group Pm-3m (COD 1539397).", "The magnetic order is undecided, since the lowest states are too close to rank with confidence."]}, "run_times": {"relaxation_and_ground_state": ["The learned potential PET-MAD, first guess at the structure, which DFT may not use (4 atoms): 17 s on 4 vCPUs (AMD EPYC).", "r²SCAN single point, 10 runs: from 9 s (4 atoms, 432 k-points, light settings) to 50 s (8 atoms, 216 k-points, spin-polarised, light settings) on 4 vCPUs (Intel Xeon), summing to 3.8 min.", "r²SCAN single point, 3 runs (8 atoms, spin-polarised): from 15 s (216 k-points, light settings) to 22 s (1,100 k-points) on 16 vCPUs (Intel Xeon), summing to 53 s.", "r²SCAN relaxation, 3 runs (spin-polarised): from 9 s (4 atoms, 384 k-points, 4 steps) to 44 s (4 atoms, 2,200 k-points, 5 steps) on 16 vCPUs (Intel Xeon), summing to 89 s.", "r²SCAN single point with band energies (8 atoms, 1,100 k-points, bands at 222 k-points, spin-polarised): 59 s on 16 vCPUs (Intel Xeon).", "Together these used 70 vCPU-minutes."]}}